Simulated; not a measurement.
{"formula": "Ca2NiRuGe2", "space_group": "P-4m2", "property": "plasma frequency and Fermi velocity", "method": {"name": "r²SCAN", "program": "The DFT code and BoltzTraP2 26.3.1", "known_error": "In our tests on 28 metals, its plasma frequencies missed the measured ones by 13% in the median and were mostly too high, most of all in the magnets Fe and FeSn, at 1.7 and 2.6 times the measured."}, "notes": ["BoltzTraP2 interpolated the bands from 175 irreducible k-points. The sums over the Fermi surface are at 300 K, without spin–orbit coupling. The plasma frequency is Drude's, unscreened. All electrons are taken to have one mean free path λ, which isn't calculated. Correlations that make electrons heavier are left out."], "values": {"plasma_frequency_eV": 3.38, "rms_fermi_velocity_1e5_m_per_s": 3.98, "resistivity_times_mean_free_path_1e-16_ohm_m2": 17.8, "lowest_plasma_frequency_eV": 3.25, "highest_plasma_frequency_eV": 3.44, "resistivity_times_mean_free_path_along_best_axis_1e-16_ohm_m2": 16.8, "resistivity_times_mean_free_path_along_worst_axis_1e-16_ohm_m2": 20.4}, "structure": {"cell": {"a": 4.112, "c": 6.935}, "sites": [["Ca", "2g", 0, 0.5, 0.3238], ["Ni", "1a", 0, 0, 0], ["Ru", "1b", 0.5, 0.5, 0], ["Ge", "2g", 0, 0.5, 0.8055]], "relaxed_in": "r²SCAN", "starting_structure": "a calculated one from the Open Quantum Materials Database"}, "ground_state": {"method": "r²SCAN", "program": "dft", "energy_above_hull_meV_per_atom": 27, "magnetic_order": "none"}, "notes_on_the_results": {"notes": ["The plasma frequency is 3.44 eV in the ab plane and 3.25 along c, with a root mean square of 3.38. On their own k-mesh, these sums have 0.54 states per eV and atom at the Fermi level.", "The resistivity times λ is 16.8 × 10⁻¹⁶ Ω m² in the ab plane and 20.4 along c, with a harmonic mean of 17.8."]}, "run_times": {"this_property": ["r²SCAN single point with band energies, 2 runs (6 atoms, 384 k-points): 16 s (bands at 75 k-points) and 22 s (bands at 175 k-points) on 4 vCPUs (AMD EPYC).", "r²SCAN single point with band energies (6 atoms, 384 k-points, bands at 320 k-points): 12 s on 16 vCPUs (AMD EPYC).", "BoltzTraP2, band interpolation and Boltzmann transport, 2 runs (6 atoms, 4 bands): 3 s (75 irreducible k-points) and 3 s (175 irreducible k-points) on 4 vCPUs (AMD EPYC).", "Together these used 6.1 vCPU-minutes."]}}